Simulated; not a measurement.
{"formula": "Sc2Co3Si", "space_group": "P6_3/mmc", "property": "Bader charges", "method": {"name": "r²SCAN, with Bader's analysis of the density", "program": "our DFT code", "known_error": "In our tests on over 100 crystals, our DFT code's and VASP's mean charges of an element differed by 0.01 e in the median, and by about 0.3 e at most, in perchlorates, where our DFT code's match a calculation with all the electrons."}, "notes": ["A Bader charge is not an oxidation state: in a salt it's usually smaller, and in an alloy it also counts how the atoms share the space.", "Our own script averages the atoms' charges, and gives any maximum of the density on a bond between two like atoms of a non-metal or metalloid to those atoms.", "Electrons between the atoms, as in an electride, count as an atom's unless the density has a maximum there.", "The remaining notes are on the crystal's structure and ground state.", "r²SCAN puts the magnetic metals Cr, Fe and Co too low in energy beside many of their compounds, so one that has been made can seem unstable, most of all where that element is among its competing phases.", "r²SCAN can give a metal moments that are too large, or that the real one lacks, and can choose the wrong order."], "values": {"mean_charges_e": {"Sc": 1.49, "Co": -0.7, "Si": -0.87}, "mean_basin_volumes_Å3": {"Sc": 10.5, "Co": 14.9, "Si": 17.3}}, "structure": {"cell": {"a": 4.911, "c": 7.949}, "sites": [["Sc", "4f", "1/3", "2/3", 0.0668], ["Co", "6h", 0.8282, 0.6564, 0.25], ["Si", "2a", 0, 0, 0]], "relaxed_in": "r²SCAN", "starting_structure": "a calculated one from the Materials Project"}, "ground_state": {"method": "r²SCAN", "program": "our DFT code", "energy_above_hull_meV_per_atom": 15, "magnetic_order": "antiferromagnetic"}, "run_times": {"this_property": ["Our DFT code, r²SCAN single point with Bader charges (12 atoms, 700 k-points, spin-polarised): 55 s on 16 vCPUs (Intel Xeon)."]}}